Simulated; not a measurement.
{"formula": "La2Co4Ge3P", "space_group": "P4mm", "property": "magnetic moments under pressure", "method": {"name": "r²SCAN, from cells of slightly less and more volume with the shape and atoms relaxed, at 0 K", "program": "dft", "known_error": "In our tests of r²SCAN on three strongly magnetic metals, the net moment's fall with pressure was within 12% of the measured one in two of them, but three times too small in YFe₂, and in 29 crystals whose d ln m/d ln V was 1 or more, another meta-GGA found no magnetic order in half, and typically differed by a factor of two in the rest."}, "notes": ["The remaining notes are on the crystal's structure and ground state.", "r²SCAN puts the magnetic metals Cr, Fe and Co too low in energy beside many of their compounds, so one that has been made can seem unstable, most of all where that element is among its competing phases.", "r²SCAN can give a metal moments that are too large, or that the real one lacks, and can choose the wrong order."], "caution": "The crystal's structure or ground state is in some doubt; see the notes after the results.", "structure": {"cell": {"a": 4.097, "c": 10.002}, "sites": [["La", "1a", 0, 0, 0], ["La", "1b", 0.5, 0.5, 0.4933], ["Co", "2c", 0.5, 0, 0.2367], ["Co", "2c", 0.5, 0, 0.7467], ["Ge", "1a", 0, 0, 0.356], ["Ge", "1a", 0, 0, 0.6347], ["Ge", "1b", 0.5, 0.5, 0.8555], ["P", "1b", 0.5, 0.5, 0.1436]], "relaxed_in": "r²SCAN", "starting_structure": "a calculated one, made by putting other elements into a structure from the Materials Project or the Crystallography Open Database and relaxing it with the learned potential PET-OMat"}, "values": {"log_moment_slope_with_log_volume": 1.22, "hydrostatic_bulk_modulus_GPa": 108}, "ground_state": {"method": "r²SCAN", "program": "dft", "energy_above_hull_meV_per_atom": 8, "magnetic_order": "ferromagnetic", "kind_of_order_is_decided_in_this_method": false}, "notes_on_the_results": {"notes": ["With 2% less and more volume (steps of 0.02 in ln V), and the shape and atoms relaxed, in the same magnetic order, the pressure changes by +2.27 and −2.04 GPa, which is a bulk modulus of 108 GPa. Each 1% of volume changes a by 0.25% and c by 0.51%.", "The integral of the spin density's size, which is 0.42 μB per atom, changes by −2.48% when squeezed and by +2.42% when stretched, so d ln m/d ln V is 1.22. The net moment changes by −0.083 and +0.080 μB per formula unit.", "The remaining notes are on the crystal's structure and ground state.", "The magnetic order is undecided, since the lowest states are too close to rank with confidence."]}, "run_times": {"this_property": ["r²SCAN relaxation in a fixed cell, 7 runs (10 atoms, 576 k-points, spin-polarised): from 20 s (1 step) to 2.2 min (4 steps) on 16 vCPUs, summing to 5.6 min."]}}